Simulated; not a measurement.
{"formula": "ScTaP", "space_group": "Pnma", "property": "lattice thermal conductivity", "of": {"temperature_K": 300}, "method": {"name": "the phonons' Boltzmann equation with three-phonon, four-phonon and isotope scattering but none by electrons, and wave-like tunnelling between branches, on forces from r²SCAN", "program": "The DFT code, phono3py 4.13 and FourPhonon 1.3, with our own scripts for the force constants", "known_error": "In our test on six metals, against the lattice's part in published calculations that have the electrons' scattering, three came within 15% and three were about 2 to 4 times too high, and four carbides and nitrides that we checked for their high values were 4 to 9 times too high."}, "notes": ["The crystal is taken as perfectly ordered, and any mixing of its elements on one kind of site, as in a solid solution, would usually lower the conductivity, and greatly if their masses differ widely.", "The conductivity is a mean over directions, for the perfect lattice as it is at 0 K, whether or not that survives to this temperature.", "The force constants were fitted to the forces in 118 randomly displaced supercells, without the long-range forces of Born charges, which need a gap.", "In r²SCAN the crystal has no gap, or one of under 0.1 eV. Heat that electrons carry, which is most of a good metal's, is left out, and so is their scattering of phonons. In our test, InAs, InSb and black phosphorus, whose calculated gaps are under 0.1 eV, came within 13% of their measured conductivities. Cu, TiC and θ-TaN came within 15% of the lattice's part in published calculations that have that scattering, but W was 4 times as high. Al was about 2 to 3.5 times as high as published even without it.", "The strongest bonds set the cubic forces' share, which says little of a loosely held atom.", "The carriers' medians are weighted by the heat that each mode carries, and that of the free path needn't be the product of the other two. These medians follow whichever modes still carry the heat, so more scattering can raise them.", "Branches are counted from the lowest at each wavevector.", "The phonons' mesh has 735 wavevectors, and a listed mode's share of the heat is that of all its equivalent wavevectors together. The modes nearest Γ also stand for the longer waves that the mesh misses, so their shares, and those of the lowest frequencies, depend on the mesh.", "Tunnelling between branches is in the conductivity, and is left out of the shares of the heat and of the medians. Tunnelling isn't calculated again for any figure in grains, with one isotope or without four-phonon scattering.", "The grains' walls are taken to scatter every phonon.", "The heat capacity and the diffusivity too are the vibrations' alone.", "The supercells' electrons are smeared by 0.2 eV, which weakens any anomaly that comes from the Fermi surface.", "Wavevectors q are in the reciprocal axes of the conventional cell.", "The values leave out spin–orbit coupling."], "caution": "Some of these results are doubtful; see the notes after them.", "structure": {"cell": {"a": 6.904, "b": 3.566, "c": 8.253}, "sites": [["Sc", "4c", 0.0355, 0.25, 0.1639], ["Ta", "4c", 0.135, 0.25, 0.5565], ["P", "4c", 0.2613, 0.25, 0.8557]], "relaxed_in": "r²SCAN", "starting_structure": "a calculated one from the Alexandria database"}, "values": {"conductivity_W_per_m_K": 16, "conductivity_by_axis_W_per_m_K": {"a": 14, "b": 20, "c": 14}, "isotopically_pure_conductivity_W_per_m_K": 16, "conductivity_in_100_nm_grains_W_per_m_K": 8.3, "lattice_thermal_diffusivity_mm2_per_s": 7.5, "isochoric_heat_capacity_MJ_per_m3_K": 2.19, "heat_carriers": {"median_free_path_nm": 85, "median_speed_km_per_s": 3.1, "median_lifetime_ps": 23, "percent_of_heat_capacity_that_carries_half_the_heat": 1.2}, "frequency_below_which_heat_is_carried_cm-1": {"50%": 74, "90%": 163}, "percent_of_heat_by_frequency_cm-1": {"0 to 50": 34, "50 to 75": 18, "75 to 100": 20, "100 to 125": 11, "125 to 150": 5, "150 to 175": 5, "175 to 200": 2, "200 to 225": 3, "over 225": 3}, "percent_of_heat_by_branch": {"1": 25, "2": 17, "3": 29, "4": 5, "5": 7, "6": 3, "7 to 36": 14}, "modes_that_carry_the_most_heat": [{"branch": 3, "at": "q = (0, 1/15, 0)", "equivalent_wavevectors": 2, "frequency_cm-1": 35, "speed_km_per_s": 5.4, "lifetime_ps": 330, "percent_of_heat": 5.9}, {"branch": 3, "at": "q = (1/7, 0, 0)", "equivalent_wavevectors": 2, "frequency_cm-1": 39, "speed_km_per_s": 5.5, "lifetime_ps": 130, "percent_of_heat": 2.6}, {"branch": 3, "at": "q = (1/7, 0, 1/7)", "equivalent_wavevectors": 4, "frequency_cm-1": 50, "speed_km_per_s": 5.3, "lifetime_ps": 75, "percent_of_heat": 2.4}, {"branch": 3, "at": "q = (0, 0, 1/7)", "equivalent_wavevectors": 2, "frequency_cm-1": 34, "speed_km_per_s": 5.9, "lifetime_ps": 110, "percent_of_heat": 2.1}, {"branch": 1, "at": "q = (1/7, 1/15, 0)", "equivalent_wavevectors": 4, "frequency_cm-1": 29, "speed_km_per_s": 3.1, "lifetime_ps": 190, "percent_of_heat": 2.0}, {"branch": 1, "at": "q = (1/7, 1/15, 1/7)", "equivalent_wavevectors": 8, "frequency_cm-1": 34, "speed_km_per_s": 3.2, "lifetime_ps": 100, "percent_of_heat": 2.0}, {"branch": 3, "at": "q = (0, 1/15, 1/7)", "equivalent_wavevectors": 4, "frequency_cm-1": 51, "speed_km_per_s": 5.8, "lifetime_ps": 48, "percent_of_heat": 1.7}, {"branch": 3, "at": "q = (1/7, 1/15, 1/7)", "equivalent_wavevectors": 8, "frequency_cm-1": 64, "speed_km_per_s": 5.4, "lifetime_ps": 23, "percent_of_heat": 1.3}], "heat_capacity_weighted_anharmonic_linewidth_percent_of_frequency": 0.44, "cubic_forces_at_classical_thermal_displacements_percent_of_harmonic": 12, "four_phonon_percent_of_heat_carrying_phonons_scattering": 2, "tunnelling_percent_of_conductivity": 1}, "ground_state": {"method": "r²SCAN", "program": "dft", "energy_above_hull_meV_per_atom": 47, "magnetic_order": "none"}, "notes_on_the_results": {"notes": ["Its phonons live so long that scattering by electrons, which is left out, may well dominate. So the conductivity may be several times too high, and fall too fast with temperature.", "The conductivity would be 2% higher without four-phonon scattering, and unchanged in the relaxation-time approximation.", "Our own correction for the longest sound waves, which phono3py's mesh samples poorly, gives 12% of the conductivity.", "A separate calculation of its harmonic spectrum, by frozen waves, found no imaginary mode at its own wavevectors."]}, "run_times": {"this_property": ["Drawing of randomly displaced supercells: 2 s on 4 vCPUs (AMD EPYC).", "r²SCAN single point, 122 runs: from 28 s (36 atoms, 36 k-points) to 2.6 min (60 atoms, 48 k-points) on 16 vCPUs, summing to 2.0 h.", "phono3py and FourPhonon, phonon Boltzmann transport with three-phonon scattering and randomly sampled four-phonon processes, after a fit of force constants to given forces (12 atoms, 735 three-phonon q-points): 4.0 min on 16 vCPUs (AMD EPYC).", "Together these used 33 vCPU-hours."]}}